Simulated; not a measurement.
{"formula": "Al7BN8", "space_group": "Cm", "property": "a dopant's or impurity's charge states, levels and formation energy", "of": {"defect": "Ba on B's site"}, "series": ["Guests on B's site in Al7BN8 (Cm)", "Ba on B's site in different crystals"], "results": {"r²SCAN": {"method": {"name": "r²SCAN supercell at one k-point, searched from several starting structures in PBEsol, corrected for its size, and set against HSE06's band edges, with the energies of the states that are stable or nearly so from a larger supercell of 240 atoms", "program": "VASP 6.6.1 for the supercells and the alignment of the band edges, and our DFT code for the host's permittivities, gap in HSE06 and competing phases, with our own scripts for the search, the relaxations and the size correction", "known_error": "As it's run here, 23 levels of single acceptors were 0.20 eV from measured ones on average, or 48% of their mean depth, and mostly too deep. It gave no value for 1 more, which may be the harder ones. The tests of the method as it's run here weren't blind: the calculation, and our rules for which values count, were refined after results on those cases had been seen, though nothing was fitted to them. With earlier builds and no larger supercell, a blind test missed our pass mark on 15 acceptors, whose depths were 0.20 eV from measured ones on average (75% of the mean depth), and mostly too large. Localised holes have come out as much as 0.8 eV too deep, which for Zn in Ga₂O₃ was 108% of the measured depth. Formation energies were checked only for 8 interstitial 3d metals in Si, and were 0.43 eV (16%) from measured ones on average, and mostly too low.", "formation_energies": "They are VASP's, all lowered by 0.05 eV, which is our DFT code's difference from it on single points at a charge of −1, each with its own elements. That is because VASP's PAW files here are lighter."}, "values": {"host_band_gap_in_HSE06_eV": 5.08, "stable_charges": [1, 0, -1], "further_charges_may_be_stable": true, "transition_levels": [{"charges": "+1/0", "above_valence_band_eV": null, "below_conduction_band_eV": null}, {"charges": "0/-1", "rests_on": "the carrier's orbital in the distorted cell without it, which avoids self-interaction", "above_valence_band_eV": 1.21, "below_conduction_band_eV": 3.88, "kind": "hole localised at the defect"}], "formation_energy_with_fermi_level_at_valence_band_top_eV": {"+1": 1.98, "0": 2.69, "-1": 3.9}, "formation_energy_with_fermi_level_in_mid_gap_eV": 1.36, "growth_for_these_energies": {"favours_the_defect": "most", "chemical_potentials_from_elements_at_0_K_eV": {"Ba": -1.12, "B": -1.72}, "in_equilibrium_with": ["the phases into which the crystal would decompose, in its place", "N₂ gas at 1000 K and 1 bar", "solid Ba₃B₂N₄ from the Materials Project", "solid BN from the Materials Project"]}, "unpaired_electrons": {"+1": 2, "0": 1, "-1": 0}, "capture_of_a_carrier": {"charge_before": 0, "captures": "electron", "zero_phonon_line_eV": 3.88, "relaxation_energy_eV": 0.78, "mean_phonon_energy_meV": 77, "huang_rhys_factor": 10.2, "classical_barrier_to_nonradiative_capture_eV": 3.05, "emission_peak_if_radiative_eV": 3.09, "emission_width_at_300_K_eV": 0.61}}, "bader_charges": {"method": "Bader's partition of r²SCAN's density in our DFT code, on VASP's structures and spins, in units of e. They are usually much smaller than formal charges.", "by_the_cell's_charge": {"+2": {"guest": 1.41, "atom_that_it_replaces": 2.16, "nearest_neighbours": [{"element": "N", "count": 5, "mean_charge": -2.08, "in_the_perfect_crystal": -2.43}]}, "+1": {"guest": 1.37, "atom_that_it_replaces": 2.16, "nearest_neighbours": [{"element": "N", "count": 5, "mean_charge": -2.19, "in_the_perfect_crystal": -2.43}]}, "−1": {"guest": 1.3, "atom_that_it_replaces": 2.16, "nearest_neighbours": [{"element": "N", "count": 5, "mean_charge": -2.41, "in_the_perfect_crystal": -2.43}]}}}, "second_code": {"method": "Our DFT code repeated the stable states in r²SCAN as single points on VASP's structures and spins, with its own PAW files and its own energies of the elements. It then searched each for a lower electronic state, with the spin free and the atoms held. The structures, the band edges, any change in a larger supercell and any hydrogen-like estimate are taken from the first calculation, so those aren't checked. For a localised carrier only the closed shell at its structure was repeated, since its energy is taken from that.", "levels_above_valence_band": {"(0/−1)": {"VASP_eV": 1.21, "dft_eV": 1.18, "difference_as_percent_of_the_gap": -0.5}}, "formation_energy_from_the_elements_in_mid_gap": {"VASP_eV": 2.0, "dft_eV": 1.95, "difference_as_percent": -2.5}, "search_by_charge": {"+2": "It found no state more than 0.05 eV lower.", "+1": "It found no state more than 0.05 eV lower.", "−1": "It found no state more than 0.05 eV lower."}}}, "HSE06": {"method": {"name": "HSE06 supercell at one k-point, with the atoms relaxed from where r²SCAN left them after a search in PBEsol, and corrected for its size, with r²SCAN's changes of energy in a larger supercell of 240 atoms", "program": "Our DFT code, after the semilocal runs in VASP 6.6.1, with our own scripts for the search, the relaxations and the size correction", "known_error": "As it's run here, 22 levels of single acceptors were 0.12 eV from measured ones on average, or 29% of their mean depth. It gave no value for 2 more, which may be the harder ones. The tests of the method as it's run here weren't blind: the calculation, and our rules for which values count, were refined after results on those cases had been seen, though nothing was fitted to them. It usually binds a localised hole less deeply than the study in r²SCAN does."}, "values": {"host_band_gap_eV": 5.04, "stable_charges": [1, 0, -1], "further_charges_may_be_stable": true, "transition_levels": [{"charges": "+1/0", "above_valence_band_eV": 0.58, "below_conduction_band_eV": 4.46}, {"charges": "0/-1", "above_valence_band_eV": 0.81, "below_conduction_band_eV": 4.23}], "capture_of_a_carrier": {"charge_before": 0, "captures": "electron", "zero_phonon_line_eV": 4.23, "relaxation_energy_eV": 0.87, "mean_phonon_energy_meV": 78, "huang_rhys_factor": 11.2, "classical_barrier_to_nonradiative_capture_eV": 3.25, "emission_peak_if_radiative_eV": 3.36, "emission_width_at_300_K_eV": 0.64}}}, "DD-RSH-CAM": {"method": {"name": "DD-RSH-CAM supercell at one k-point, with the atoms relaxed from where r²SCAN left them after a search in PBEsol, and corrected for its size, with r²SCAN's changes of energy in a larger supercell of 240 atoms", "program": "Our DFT code, after the semilocal runs in VASP 6.6.1, with our own scripts for the search, the relaxations and the size correction", "known_error": "As it's run here, 20 levels of single acceptors were 0.53 eV from measured ones on average, or 122% of their mean depth, and mostly too deep. We count that as a miss. It gave no value for 4 more, which may be the harder ones. The tests of the method as it's run here weren't blind: the calculation, and our rules for which values count, were refined after results on those cases had been seen, though nothing was fitted to them. Localised holes have come out over 1 eV too deep, which for Li in MgO is over 150% of the measured depth."}, "values": {"host_band_gap_eV": 5.89, "stable_charges": [1, 0, -1], "further_charges_may_be_stable": true, "transition_levels": [{"charges": "+1/0", "above_valence_band_eV": 1.23, "below_conduction_band_eV": 4.67}, {"charges": "0/-1", "above_valence_band_eV": 1.44, "below_conduction_band_eV": 4.46}], "capture_of_a_carrier": {"charge_before": 0, "captures": "electron", "zero_phonon_line_eV": 4.46, "relaxation_energy_eV": 0.92, "mean_phonon_energy_meV": 76, "huang_rhys_factor": 12.1, "classical_barrier_to_nonradiative_capture_eV": 3.39, "emission_peak_if_radiative_eV": 3.54, "emission_width_at_300_K_eV": 0.66}}}}, "formation_energy_from_the_elements_in_mid_gap": {"about": "The guest comes from its element at 0 K, and any atom that it replaces returns to its own, so no compound limits their chemical potentials. The Fermi level is in the middle of HSE06's gap, and each method has its own lowest charge there. The elements have r²SCAN's structures and magnetic orders in each method, but for weak moments and moves worth under 0.05 eV, and any change that r²SCAN found in a larger supercell is added in each. Unless it's noted otherwise, the r²SCAN and rev-vdW-DF2 values are VASP's, shifted by our DFT code's difference from it on single points in r²SCAN. The HSE06 value comes from the same code and supercells as its levels, with no dispersion forces. The rev-vdW-DF2 value comes from single points in VASP on r²SCAN's structures and spins, at each charge within 0.5 eV of the lowest in r²SCAN. HSE06's and rev-vdW-DF2's formation energies haven't been checked against measurements.", "r²SCAN": {"program": "VASP, shifted towards our DFT code", "charge": -1, "energy_eV": 1.95}, "HSE06": {"program": "our DFT code", "charge": -1, "energy_eV": 1.84, "by_charge_with_fermi_level_at_valence_band_top_eV": {"+1": 2.98, "0": 3.56, "−1": 4.37}}, "rev-vdW-DF2": {"program": "VASP, shifted towards our DFT code", "charge": -1, "energy_eV": 2.0}, "agreement": {"on_the_sign": "they agree", "spread_eV": 0.16, "spread_as_percent_of_the_mean_size": 8}}, "explaining_quantities": {"about": "These are for the first supercell, and the charges that came out stable, except those whose energy is only an estimate. Each functional relaxes from the last one's structure, and stops once it's predicted to gain under 8 meV more (16 in r²SCAN, after its first step), so distances may be a few hundredths of an Å off its own minimum, or still the last one's. One k-point can split bonds that should be equal, by as much as 6% for a soft centre in a narrow gap, and so a splitting of that size doesn't show a real distortion. A guest's move off its site may be false too. Orbitals are Kohn–Sham ones at the supercell's one k-point, which misses the band edges, and count from that functional's own valence-band top with no correction for the cell's charge, so they aren't transition levels. The nearest atoms needn't all be bonded.", "host_band_edges_on_r²SCAN's_structure_with_the_mean_potentials_aligned": {"r²SCAN": {"valence_band_top_eV": 0.0, "conduction_band_bottom_eV": 4.35}, "HSE06": {"valence_band_top_eV": -0.65, "conduction_band_bottom_eV": 4.43}}, "host_static_permittivity_in_r²SCAN_principal_values": [8.9, 9.5, 9.6], "r²SCAN": {"moments_and_shares": "within VASP's atomic spheres", "nearest_atoms_of_the_replaced_atom_Å": {"N": [1.63, 1.71, 1.71]}, "by_charge": {"+2": {"is_settled": false, "nearest_atoms_Å": {"N": [2.41, 2.41, 2.44, 2.48, 2.87]}, "guest_off_its_site_Å": 0.12, "largest_move_of_a_host_atom_Å": 0.77, "the_cell's_moment_μB": 1, "moment_on_the_guest_μB": 0.06, "highest_filled_orbital": {"eV": 0.03, "percent_on_the_guest": 6}, "lowest_empty_orbital": {"eV": 0.33, "percent_on_the_guest": 11}}, "+1": {"nearest_atoms_Å": {"N": [2.4, 2.41, 2.44, 2.45, 2.87]}, "guest_off_its_site_Å": 0.18, "largest_move_of_a_host_atom_Å": 0.81, "the_cell's_moment_μB": 2, "moment_on_the_guest_μB": 0.1, "highest_filled_orbital": {"eV": 0.16, "percent_on_the_guest": 8}, "lowest_empty_orbital": {"eV": 0.47, "percent_on_the_guest": 11}}, "0": {"nearest_atoms_Å": {"N": [2.42, 2.45, 2.46, 2.47, 2.91]}, "guest_off_its_site_Å": 0.08, "largest_move_of_a_host_atom_Å": 0.8, "percent_of_the_trapped_carrier_on_the_guest": 10}, "-1": {"nearest_atoms_Å": {"N": [2.46, 2.47, 2.47, 2.5, 2.98]}, "guest_off_its_site_Å": 0.06, "largest_move_of_a_host_atom_Å": 0.86, "the_cell's_moment_μB": 0, "highest_filled_orbital": {"eV": 0.46, "percent_on_the_guest": 9}, "lowest_empty_orbital": {"eV": 5.09, "percent_on_the_guest": 4}}}}, "HSE06": {"moments_and_shares": "Hirshfeld's and Voronoi's, in our DFT code", "nearest_atoms_of_the_replaced_atom_Å": {"N": [1.63, 1.71, 1.71]}, "by_charge": {"+2": {"is_settled": false, "nearest_atoms_Å": {"N": [2.42, 2.43, 2.43, 2.45, 2.86]}, "guest_off_its_site_Å": 0.08, "largest_move_of_a_host_atom_Å": 0.79, "the_cell's_moment_μB": 1, "moment_on_the_guest_μB": 0.1, "highest_filled_orbital": {"eV": -0.03, "percent_on_the_guest": 6}, "lowest_empty_orbital": {"eV": 1.22, "percent_on_the_guest": 8}}, "+1": {"nearest_atoms_Å": {"N": [2.4, 2.43, 2.43, 2.44, 2.86]}, "guest_off_its_site_Å": 0.16, "largest_move_of_a_host_atom_Å": 0.82, "the_cell's_moment_μB": 2, "moment_on_the_guest_μB": 0.17, "highest_filled_orbital": {"eV": 0.1, "percent_on_the_guest": 7}, "lowest_empty_orbital": {"eV": 1.35, "percent_on_the_guest": 9}}, "0": {"nearest_atoms_Å": {"N": [2.43, 2.45, 2.45, 2.47, 2.89]}, "guest_off_its_site_Å": 0.09, "largest_move_of_a_host_atom_Å": 0.8, "the_cell's_moment_μB": 1, "moment_on_the_guest_μB": 0.08, "highest_filled_orbital": {"eV": 0.26, "percent_on_the_guest": 8}, "lowest_empty_orbital": {"eV": 1.72, "percent_on_the_guest": 8}}, "-1": {"nearest_atoms_Å": {"N": [2.46, 2.47, 2.48, 2.49, 2.97]}, "guest_off_its_site_Å": 0.06, "largest_move_of_a_host_atom_Å": 0.85, "the_cell's_moment_μB": 0, "highest_filled_orbital": {"eV": 0.39, "percent_on_the_guest": 7}, "lowest_empty_orbital": {"eV": 5.79, "percent_on_the_guest": 3}}}}, "DD-RSH-CAM": {"moments_and_shares": "Hirshfeld's and Voronoi's, in our DFT code", "nearest_atoms_of_the_replaced_atom_Å": {"N": [1.63, 1.71, 1.71]}, "by_charge": {"+3": {"is_settled": false, "nearest_atoms_Å": {"N": [2.47, 2.51, 2.75, 2.76], "Al": [3.05]}, "guest_off_its_site_Å": 0.85, "largest_move_of_a_host_atom_Å": 2.9, "the_cell's_moment_μB": 2, "moment_on_the_guest_μB": 0.08, "highest_filled_orbital": {"eV": 0.93, "percent_on_the_guest": 3}, "lowest_empty_orbital": {"eV": 4.82, "percent_on_the_guest": 11}}, "+2": {"is_settled": false, "nearest_atoms_Å": {"N": [2.41, 2.43, 2.43, 2.45, 2.86]}, "guest_off_its_site_Å": 0.08, "largest_move_of_a_host_atom_Å": 0.78, "the_cell's_moment_μB": 1, "moment_on_the_guest_μB": 0.1, "highest_filled_orbital": {"eV": 0.0, "percent_on_the_guest": 7}, "lowest_empty_orbital": {"eV": 2.47, "percent_on_the_guest": 8}}, "+1": {"nearest_atoms_Å": {"N": [2.42, 2.42, 2.43, 2.44, 2.87]}, "guest_off_its_site_Å": 0.14, "largest_move_of_a_host_atom_Å": 0.82, "the_cell's_moment_μB": 2, "moment_on_the_guest_μB": 0.18, "highest_filled_orbital": {"eV": 0.11, "percent_on_the_guest": 8}, "lowest_empty_orbital": {"eV": 2.64, "percent_on_the_guest": 9}}, "0": {"nearest_atoms_Å": {"N": [2.4, 2.45, 2.47, 2.47, 2.9]}, "guest_off_its_site_Å": 0.08, "largest_move_of_a_host_atom_Å": 0.8, "the_cell's_moment_μB": 1, "moment_on_the_guest_μB": 0.09, "highest_filled_orbital": {"eV": 0.26, "percent_on_the_guest": 8}, "lowest_empty_orbital": {"eV": 2.96, "percent_on_the_guest": 9}}, "-1": {"nearest_atoms_Å": {"N": [2.47, 2.48, 2.48, 2.49, 2.97]}, "guest_off_its_site_Å": 0.06, "largest_move_of_a_host_atom_Å": 0.86, "the_cell's_moment_μB": 0, "highest_filled_orbital": {"eV": 0.4, "percent_on_the_guest": 7}, "lowest_empty_orbital": {"eV": 6.68, "percent_on_the_guest": 3}}}}}, "structure": {"host": {"relaxed_in": "r²SCAN", "relaxed_by": "our DFT code", "cell": {"a": 9.766, "b": 6.092, "c": 7.183, "beta": 132.7}, "sites": [["Al", "2a", 0, 0, 0], ["Al", "2a", 0.0951, 0, 0.6771], ["Al", "2a", 0.5158, 0, 0.004], ["Al", "4b", 0.2637, 0.2519, 0.5113], ["Al", "4b", 0.3422, 0.2447, 0.1726], ["B", "2a", 0.5887, 0, 0.6741], ["N", "2a", 0.3234, 0, 0.0039], ["N", "2a", 0.4203, 0, 0.671], ["N", "2a", 0.7938, 0, 0.9766], ["N", "2a", 0.9055, 0, 0.6749], ["N", "4b", 0.0727, 0.2707, 0.5221], ["N", "4b", 0.1504, 0.2458, 0.1743]], "starting_structure": "an ordered model of a disordered alloy, made by putting other elements into a structure from the Materials Project or the Crystallography Open Database and relaxing it with the learned potential PET-OMat"}, "defect_in_r²SCAN": {"supercell_vectors_Å": [[9.766, 0.0, 0.005], [4.883, -9.137, 0.003], [-0.018, 0.0, -10.558]], "the_16_nearest_atoms_from_the_guest_by_charge_Å": {"+2, not settled": [["N", 0.78, -2.03, -1.02], ["N", 0.78, 2.04, -1.03], ["N", -2.44, 0.0, 0.11], ["N", 0.68, 0.0, 2.38], ["N", 2.86, 0.0, 0.11], ["Al", 0.0, -1.63, -2.67], ["Al", 0.0, 1.63, -2.68], ["Al", 2.61, -1.64, -0.82], ["Al", 2.62, 1.64, -0.81], ["Al", 2.54, 0.0, 1.96], ["Al", -2.64, 1.64, -0.8], ["Al", -2.65, -1.64, -0.8], ["Al", 0.0, -3.24, 0.11], ["Al", -0.01, 3.24, 0.12], ["Al", -2.58, 0.0, 1.98], ["Al", -0.03, -1.66, 2.92]], "+1": [["N", 0.8, -2.02, -1.0], ["N", 0.77, 2.07, -0.97], ["N", -2.44, 0.05, 0.17], ["N", 0.64, 0.06, 2.37], ["N", 2.86, 0.05, 0.17], ["Al", -0.01, -1.58, -2.65], ["Al", 0.0, 1.68, -2.6], ["Al", 2.58, 1.69, -0.76], ["Al", 2.64, -1.58, -0.76], ["Al", -2.66, -1.59, -0.74], ["Al", 2.44, 0.05, 2.04], ["Al", -2.63, 1.68, -0.74], ["Al", -0.01, -3.21, 0.18], ["Al", 0.0, 3.26, 0.17], ["Al", -2.55, 0.05, 2.04], ["Al", 0.0, -1.54, 2.95]], "0": [["N", -2.42, 0.01, 0.07], ["N", 0.72, 0.0, 2.35], ["N", 0.83, 2.05, -1.08], ["N", 0.84, -2.05, -1.09], ["N", 2.91, 0.0, 0.09], ["Al", 0.07, -1.63, -2.68], ["Al", 0.06, 1.63, -2.68], ["Al", 2.5, 0.0, 1.96], ["Al", -2.6, -1.64, -0.83], ["Al", -2.59, 1.65, -0.83], ["Al", -2.53, 0.01, 1.95], ["Al", 2.6, 1.64, -0.86], ["Al", 2.61, -1.63, -0.86], ["Al", 0.06, -3.21, 0.06], ["Al", 0.06, 3.22, 0.06], ["Al", 0.05, -1.59, 2.87]], "-1": [["N", 0.75, 0.0, 2.35], ["N", 0.85, -2.04, -1.1], ["N", 0.85, 2.04, -1.11], ["N", -2.5, 0.0, 0.04], ["N", 2.98, 0.0, 0.07], ["Al", 0.06, 1.63, -2.69], ["Al", 0.06, -1.63, -2.69], ["Al", -2.61, 1.59, -0.83], ["Al", -2.56, 0.0, 1.87], ["Al", -2.61, -1.6, -0.83], ["Al", 2.53, 0.0, 1.92], ["Al", 0.05, 3.2, 0.03], ["Al", 0.05, -3.2, 0.03], ["Al", 2.63, 1.62, -0.87], ["Al", 2.64, -1.62, -0.87], ["Al", 0.05, -1.59, 2.84]]}}}, "notes": {"on all the methods": ["Charges from +3 to −1 were calculated, in a supercell of 96 atoms whose images lie 9.8 Å apart. There, at one mean-value k-point, away from Γ, VASP relaxed 78 defect structures with PBEsol, and then, with r²SCAN, the best at each charge that the defect held. A relaxation stops, often at its first step in the second functional, once it is predicted to gain under 4 meV more in the first or 8 meV in the second (16 after its first step), and that gain is counted. One that runs out of steps may have up to 50 meV left. The size correction (after Kumagai and Oba) uses a static permittivity of 8.9 to 9.6 by axis. Of the structures in PBEsol, 44 began from random distortions, at charges of +3, +2, +1, 0 and −1, and nine of these came to no usable end. Where PBEsol left other forms near the best there, the lowest few were relaxed in r²SCAN too. Last, two in PBEsol began from the best structure of a nearby charge. That stage found no clearly lower state that is counted. Afterwards the best structure was relaxed again in r²SCAN with another net moment: 2 μB at +1. Such starting structures were picked by the spins that a hybrid or a second code had found in a first pass, by close d orbitals, or by the next charge's new spin. That gave a lower state, in the first supercell by 0.29 eV at +1 (from 0 to 2 μB).", "Only the nearest neighbours are listed, so longer bonds may be left out.", "Every value leaves out spin–orbit coupling, which in r²SCAN hardly changes the host's gap.", "The host was relaxed with its symmetry kept. On a coarser k-mesh that both codes took, VASP's gap with the supercell's PAW files differs from our DFT code's in HSE06 by −0.005 eV (−0.1%), and in DD-RSH-CAM by −0.019 eV (−0.3%).", "DD-RSH-CAM's share of exact exchange comes from the electronic permittivity in r²SCAN, and wasn't made self-consistent. Fitted to the screening in the random-phase approximation on r²SCAN's bands, its inverse range is 1.45 Å⁻¹.", "The search can still miss a lower structure. In 91 settled defects of a random sample, twelve further random starting structures at each charge that they held lowered the least energy at some Fermi level by over 0.1 eV in 11, in r²SCAN's first supercell. The median of those falls was 0.4 eV (17% of the gap), and the largest 1.9 eV. Counting unstable charges too, 27 of 424 states fell by over 0.1 eV. This record's values include no such further random structures.", "To scale any error here, 0.1 eV is 2% of this crystal's gap in HSE06. The tests and other runs of ours that the methods' notes cite mostly used earlier builds of the programs."], "on r²SCAN": ["Aligned by the mean electrostatic potential, HSE06's valence-band top lies 0.65 eV below r²SCAN's, and its conduction-band bottom 0.08 eV above r²SCAN's, whose gap is 4.35 eV with the supercell's settings. Unless it is said below, a deep level stays put while those edges move, so its depth changes by that edge's shift.", "With r²SCAN, VASP also relaxed the states that are stable or nearly so in a larger supercell, of 240 atoms whose images lie 14.4 Å apart, and corrected them likewise. That changed their energies by −0.42 eV at +3, −0.15 eV at +2, −0.21 eV at +1, −0.26 eV at 0, −0.19 eV at 0 with the hole trapped, −0.28 eV at 0 with the hole trapped in another way and −0.51 eV at −1. The results include those changes, while the structures and the relaxation that follows a capture are the first cell's. Any other charge takes the change of the nearest one that was repeated without a trapped carrier. Counting from the valence-band top, the first cell alone gave (+3/0) unsettled at 0.07 eV; (0/−1) at 1.52 eV. Not all of that is settled. A still larger cell might move (+2/+1), (0/−1) and the formation energy by up to as much again, either way.", "The level (+1/0) isn't settled, since if the localised hole comes out too deep, it comes out too near the valence band. The crossing (+1/−1) doesn't depend on that, and lies 0.96 eV above the valence-band top. At the level (0/−1) the hole is localised on a single N (one with 4 Al and 1 Ba neighbours). Its energy is taken from the orbital that it empties, in the distorted cell with that orbital filled, since r²SCAN would spread it out, and moves with the valence-band top from r²SCAN to HSE06.", "At a charge of −1, it has 5 N at 2.46 to 2.98 Å, where B had 5 N at 1.63 to 3.09 Å, and 4 N atoms have moved 0.7 to 0.9 Å away from the defect's site. At a charge of +1, with two unpaired electrons and 54% of the atoms' spin on two N, it has 5 N at 2.40 to 2.87 Å, where B had 4 N at 1.63 to 1.71 Å, and 4 N atoms have moved 0.6 to 0.8 Å away from the defect's site. At a charge of +2, with one unpaired electron and 69% of the atoms' spin on four N, it has 5 N at 2.41 to 2.87 Å, where B had 4 N at 1.63 to 1.71 Å, and 4 N atoms have moved 0.7 to 0.8 Å away from the defect's site. At a charge of 0 the defect has the localised hole. 60% of its orbital is on one N, with 10% on one Ba and 13% in all on two more N nearby. The first N's 4 bonds to Al, of 1.82 to 2.27 Å, lengthen by between 0.05 and 0.25 Å, and its bond to Ba, of 2.50 Å, shortens by 0.08 Å.", "These energies put the crystal 135 meV per atom above its competing phases of other formulas, so it is taken as level with them, which narrows the chemical potentials' range or fixes them.", "At a charge of 0 the defect can capture an electron from the conduction-band bottom, which frees 3.88 eV. The atoms then move, by 1.4 amu^½ Å in mass-weighted distance, and give 0.78 eV to phonons, so the emission peaks at 3.09 eV. Of that relaxation, 0.23 eV is the correction for the cell's size, mostly for the ions' polarisation beyond it. The motion and its forces are only those within the cell. By the forces that set off that motion, the phonons' mean energy is 77 meV, and so the Huang–Rhys factor is 10. That makes the band 0.58 eV wide at half its height in the cold, and 0.61 eV at 300 K. The two states' parabolas cross 3.0 eV up, which is the classical barrier to capture without light. Any error in HSE06's gap passes into these energies. Stiff modes rule the phonons' mean energy, so the Huang–Rhys factor is a lower bound. The electron is taken from its band's edge, though by this method it first traps itself in this crystal, by perhaps 0.32 eV, which would lower the zero-phonon line by as much. In our tests of an earlier version of this method in GaN, emission peaks were 0.15 to 0.9 eV too low, or 4 to 26% of its gap.", "At a charge of +2 the last hole lies on the host, is repelled by the defect, and is bound by less than the valence-band top moves from r²SCAN to HSE06, so that charge isn't counted. Whether a charge more positive than +1 is stable isn't known, since that turns on an energy that this method can't give.", "These numbers aren't settled, and are only for information. Counted from the valence-band top, the runs put the level (+2/+1) at 0.30 eV and the level (+1/0) at 0.71 eV.", "N₂ is taken as no richer than at 1000 K and 1 bar, and all else is at 0 K. With the Fermi level less than 1.19 eV below the conduction-band bottom its energy is below zero, so it would form until it had pushed the Fermi level back. No growth is in equilibrium with so unstable a crystal. ", "The charge 0 is stable by only 0.25 eV, which is within this method's error, so it may not be stable at all. HSE06 often makes so wide a gap too narrow, by a few tenths of an eV or, in the widest, by over 2 eV, so levels may lie further from one edge or both than is given, and one just inside the true gap may be missed. The edges' error also passes into the formation energies of charged states, and of those with a shallow or localised carrier.", "The chemical potentials rest on energies at 0 K in r²SCAN, by our DFT code, of the elements, the host and any competing phases, each relaxed within its symmetry and searched for lower magnetic states in small cells. Those phases were picked from lists of known and predicted crystals by earlier calculations and learned potentials' estimates, so one may have been missed. Unmeasured cells that seem to be only the host with a little of the guest weren't counted.", "At a charge of −1 the larger supercell changed the energy by far more than is usual, so the two cells may have relaxed to different structures, and the energies and levels there are less sure."], "on HSE06": ["Our DFT code then relaxed the perfect cell and seven of the defect's structures in HSE06, on the same lattice. The perfect cell's atoms moved by up to 0.01 Å, which gained 0.01 eV, and the defect's structures were given the same moves beforehand. The valence-band top and the gap of 5.04 eV are HSE06's by our DFT code for the crystal's own cell, whose atoms were relaxed likewise, but on a k-mesh and with its symmetry kept. That narrowed the gap by 0.04 eV.", "A charge of +2 isn't counted, since in r²SCAN the last carrier at +2 lies on the host, and is repelled by the defect.", "At each structure's end our DFT code searched for a lower electronic state, with the net spin free. The atoms were held in that search, so it can miss a state that is lower only once they have moved. For the states that count it found none more than 0.03 eV lower.", "With r²SCAN, VASP also relaxed the states that are stable or nearly so in a larger supercell, of 240 atoms whose images lie 14.4 Å apart, and corrected them likewise. That changed their energies by −0.42 eV at +3, −0.15 eV at +2, −0.21 eV at +1, −0.19 eV at 0 and −0.51 eV at −1. HSE06 wasn't run in that cell, and its energies at those charges are given the same changes. A still larger cell might move a level by up to as much again, either way. Any other charge takes the change of the nearest one that was repeated without a trapped carrier. Where its own hole is spread and not trapped, that state takes the change of the one without it.", "As the Fermi level rises through the gap, the defect's charge seems to go from +2 to +1, then 0, then −1. (+2/+1) isn't settled, and came out 0.05 eV above the valence-band top and 5.00 eV below the conduction-band bottom. (+1/0) lies 0.58 eV above the valence-band top and 4.46 eV below the conduction-band bottom. (0/−1) lies 0.81 eV above the valence-band top and 4.23 eV below the conduction-band bottom.", "Counting from the valence-band top, the study from r²SCAN's energies, in HSE06's gap of 5.08 eV on r²SCAN's structure, has (+2/+1) at 0.30 eV; (+1/0) unsettled at 0.71 eV; (0/−1) at 1.21 eV. That study's energy at a charge of 0 isn't plain r²SCAN's, whose self-interaction tends to spread a carrier. The trapped hole's energy is taken from its orbital, as calculated in the same structure without that carrier. Not all of that study's levels are settled.", "At a charge of −1, it has 5 N at 2.46 to 2.97 Å, where B had 5 N at 1.63 to 3.09 Å, and 4 N atoms have moved 0.7 to 0.9 Å away from the defect's site. At a charge of 0, with one unpaired electron and 59% of the atoms' spin on one N, it has 5 N at 2.43 to 2.89 Å, where B had 4 N at 1.63 to 1.71 Å, and 4 N atoms have moved 0.7 to 0.8 Å away from the defect's site. At a charge of +1, with two unpaired electrons and 61% of the atoms' spin on two N, it has 5 N at 2.40 to 2.86 Å, where B had 4 N at 1.63 to 1.71 Å, and 4 N atoms have moved 0.6 to 0.8 Å away from the defect's site. At a charge of +2, with one unpaired electron and 69% of the atoms' spin on three N, it has 5 N at 2.42 to 2.86 Å, where B had 4 N at 1.63 to 1.71 Å, and 4 N atoms have moved 0.7 to 0.8 Å away from the defect's site.", "The defect's own relaxation in HSE06 gained 0.03 eV at +3, 0.14 eV at +2, 0.07 eV at +1, 0.01 eV at 0 and 0.01 eV at −1. With self-interaction taken out, the study in r²SCAN traps a hole 1.21 eV from the valence-band top, at a charge of 0. Methods can differ by half an eV or more on such a carrier, even on one structure.", "At a charge of 0 the defect can capture an electron from the conduction-band bottom, which frees 4.23 eV. The atoms then move, by 1.5 amu^½ Å in mass-weighted distance, and give 0.87 eV to phonons, so the emission peaks at 3.36 eV. Of that relaxation, 0.24 eV is the correction for the cell's size, mostly for the ions' polarisation beyond it. The motion and its forces are only those within the cell. By the forces that set off that motion, the phonons' mean energy is 78 meV, and so the Huang–Rhys factor is 11. That makes the band 0.61 eV wide at half its height in the cold, and 0.64 eV at 300 K. The two states' parabolas cross 3.2 eV up, which is the classical barrier to capture without light. Any error in HSE06's gap passes into these energies. Stiff modes rule the phonons' mean energy, so the Huang–Rhys factor is a lower bound. This hybrid's light, as it's calculated here, wasn't checked against measurement.", "That near the valence-band top, and at so high a charge, (+2/+1) may not lie in the gap at all, given the error of the correction for the cell's size.", "The charge 0 is stable by only 0.12 eV, which is within this method's error, so it may not be stable at all. HSE06 often makes so wide a gap too narrow, by a few tenths of an eV or, in the widest, by over 2 eV, so levels may lie further from one edge or both than is given, and one just inside the true gap may be missed.", "The search can miss holes that are trapped on separate anions, and the hybrid was given a further start for them only where its notes say so, on one choice of atoms. So a state with several holes may lie lower than any here, by some tenths of an eV or more, which would move or add levels on the valence band's side.", "At a charge of −1 the larger supercell changed the energy by far more than is usual, so the two cells may have relaxed to different structures, and the energies and levels there are less sure. The capture's numbers may then be far off, since its energy includes that change, and its relaxation is the first cell's."], "on DD-RSH-CAM": ["Our DFT code then relaxed the perfect cell and seven of the defect's structures in DD-RSH-CAM, on the same lattice. The perfect cell's atoms hardly moved. The valence-band top and the gap of 5.89 eV are DD-RSH-CAM's by our DFT code for the crystal's own cell, whose atoms were relaxed likewise, but on a k-mesh and with its symmetry kept. That hardly changed the gap. DD-RSH-CAM's share of exact exchange falls from 100% at short range to 23% at long range, which is the inverse of the crystal's electronic permittivity, and is half way between at 0.3 Å.", "A charge of +3 or +2 isn't counted, since in r²SCAN the last carrier at +2 lies on the host, and is repelled by the defect.", "At each structure's end our DFT code searched for a lower electronic state, with the net spin free. The atoms were held in that search, so it can miss a state that is lower only once they have moved. For the states that count it found none more than 0.03 eV lower.", "With r²SCAN, VASP also relaxed the states that are stable or nearly so in a larger supercell, of 240 atoms whose images lie 14.4 Å apart, and corrected them likewise. That changed their energies by −0.42 eV at +3, −0.15 eV at +2, −0.21 eV at +1, −0.19 eV at 0 and −0.51 eV at −1. DD-RSH-CAM wasn't run in that cell, and its energies at those charges are given the same changes. A still larger cell might move a level by up to as much again, either way. Any other charge takes the change of the nearest one that was repeated without a trapped carrier. Where its own hole is spread and not trapped, that state takes the change of the one without it.", "As the Fermi level rises through the gap, the defect's charge seems to go from +3 to +2, then +1, then 0, then −1. (+3/+2) isn't settled, and came out 0.54 eV above the valence-band top and 5.35 eV below the conduction-band bottom. (+2/+1) isn't settled, and came out 0.68 eV above the valence-band top and 5.22 eV below the conduction-band bottom. (+1/0) lies 1.23 eV above the valence-band top and 4.67 eV below the conduction-band bottom. (0/−1) lies 1.44 eV above the valence-band top and 4.46 eV below the conduction-band bottom.", "Counting from the valence-band top, the study from r²SCAN's energies, in HSE06's gap of 5.1 eV, has (+2/+1) at 0.30 eV; (+1/0) unsettled at 0.71 eV; (0/−1) at 1.21 eV. That puts (+2/+1) 4.78 eV and (0/−1) 3.88 eV below HSE06's conduction-band bottom. That study's energy at a charge of 0 isn't plain r²SCAN's, whose self-interaction tends to spread a carrier. The trapped hole's energy is taken from its orbital, as calculated in the same structure without that carrier. Not all of that study's levels are settled.", "At a charge of −1, it has 5 N at 2.47 to 2.97 Å, where B had 5 N at 1.63 to 3.09 Å, and 4 N atoms have moved 0.7 to 0.9 Å away from the defect's site. At a charge of 0, with one unpaired electron and 64% of the atoms' spin on one N, it has 5 N at 2.40 to 2.90 Å, where B had 5 N at 1.63 to 3.09 Å, and 4 N atoms have moved 0.7 to 0.8 Å away from the defect's site. At a charge of +1, with two unpaired electrons and 66% of the atoms' spin on two N, it has 5 N at 2.42 to 2.87 Å, where B had 4 N at 1.63 to 1.71 Å, and 4 N atoms have moved 0.6 to 0.8 Å away from the defect's site. At a charge of +2, with one unpaired electron and 73% of the atoms' spin on three N, it has 5 N at 2.41 to 2.86 Å, where B had 4 N at 1.63 to 1.71 Å, and 4 N atoms have moved 0.7 to 0.8 Å away from the defect's site. At a charge of +3, with two unpaired electrons and 75% of the atoms' spin on two N, it has 4 N at 2.47 to 2.76 Å, where B had 4 N at 1.63 to 1.71 Å, and lies 0.8 Å off the site, and one N atom has moved 2.9 Å off its site, and two N have formed a bond of 1.24 Å.", "The defect's own relaxation in DD-RSH-CAM gained 0.05 eV at +3, 0.23 eV at +2, 0.11 eV at +1, 0.02 eV at 0 and 0.01 eV at −1. With self-interaction taken out, the study in r²SCAN traps a hole 1.21 eV from the valence-band top, at a charge of 0. Methods can differ by half an eV or more on such a carrier, even on one structure.", "At a charge of 0 the defect can capture an electron from the conduction-band bottom, which frees 4.46 eV. The atoms then move, by 1.5 amu^½ Å in mass-weighted distance, and give 0.92 eV to phonons, so the emission peaks at 3.54 eV. Of that relaxation, 0.24 eV is the correction for the cell's size, mostly for the ions' polarisation beyond it. The motion and its forces are only those within the cell. By the forces that set off that motion, the phonons' mean energy is 76 meV, and so the Huang–Rhys factor is 12. That makes the band 0.62 eV wide at half its height in the cold, and 0.66 eV at 300 K. The two states' parabolas cross 3.4 eV up, which is the classical barrier to capture without light. Any error in DD-RSH-CAM's gap passes into these energies. Stiff modes rule the phonons' mean energy, so the Huang–Rhys factor is a lower bound. This hybrid's light, as it's calculated here, wasn't checked against measurement.", "The charge 0 is stable by only 0.10 eV, which is within this method's error, so it may not be stable at all.", "The search can miss holes that are trapped on separate anions, and the hybrid was given a further start for them only where its notes say so, on one choice of atoms. So a state with several holes may lie lower than any here, by some tenths of an eV or more, which would move or add levels on the valence band's side.", "At a charge of −1 the larger supercell changed the energy by far more than is usual, so the two cells may have relaxed to different structures, and the energies and levels there are less sure. The capture's numbers may then be far off, since its energy includes that change, and its relaxation is the first cell's."]}, "run_times": ["HSE06 single point, with a search for lower states, in our DFT code, 2 runs (96 atoms): 156 to 243 s each on 8 vCPUs (AMD EPYC, Intel Xeon).", "HSE06 relaxation, with a search for lower states, in our DFT code, 8 runs (96 atoms): 151 to 1,622 s each on 8 vCPUs (AMD EPYC, Intel Xeon).", "HSE06 band edges of the host in our DFT code (16 atoms): 18 s on 16 vCPUs (AMD EPYC).", "HSE06 relaxation of the host's own cell in our DFT code (16 atoms): 50 s on 8 vCPUs (AMD EPYC).", "HSE06 band edges of the host in our DFT code (16 atoms): 128 s on 8 vCPUs (Intel Xeon).", "DD-RSH-CAM single point, with a search for lower states, in our DFT code, 2 runs (96 atoms): 243 to 361 s each on 8 vCPUs (AMD EPYC, Intel Xeon).", "DD-RSH-CAM relaxation, with a search for lower states, in our DFT code, 8 runs (96 atoms): 151 to 2,474 s each on 8 vCPUs (AMD EPYC, Intel Xeon).", "DD-RSH-CAM band edges of the host in our DFT code (16 atoms): 27 s on 16 vCPUs (AMD EPYC).", "DD-RSH-CAM relaxation of the host's own cell in our DFT code (16 atoms): 93 s on 8 vCPUs (AMD EPYC).", "DD-RSH-CAM band edges of the host in our DFT code (16 atoms): 83 s on 8 vCPUs (AMD EPYC).", "HSE06 single point of a reference in our DFT code, 2 runs (1 to 12 atoms): 19 to 30 s each on 8 vCPUs (AMD EPYC).", "r²SCAN single point, with a search for lower states, in our DFT code, 5 runs (96 atoms): 30 to 359 s each on 8 vCPUs (AMD EPYC, Intel Xeon).", "r²SCAN single point of a reference in our DFT code, 2 runs (1 to 12 atoms): 3 to 4 s each on 8 vCPUs (AMD EPYC)."]}